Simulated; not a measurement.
{"formula": "MgAuF6", "space_group": "C2/c", "property": "magnetic ground state among collinear orders", "method": {"name": "r²SCAN", "program": "dft", "known_error": "On insulators without a U in our tests, it told rightly whether a magnet has a net moment or is an antiferromagnet in 124 of 135, missed measured ordered moments by 0.4 μB on average, and gave an order to 9 of 22 that really have none. Its competing phases and elements may have used any of our builds. Put on one zero, their energies agreed within 0.13 meV per atom in nine of ten, but about one magnetic run in fifty ended in another state."}, "notes": ["The moments are spins alone, and a site's is that within a sphere whose radius is about 0.4 of its atom's shortest bond.", "A label such as F3 counts that element's sites, in the structure's order.", "The values with spin–orbit coupling rest on a further run, with no atom moved and the spins started along c. All the others leave it out."], "caution": "Some of these results are doubtful; see the notes after them.", "values": {"magnetic_order": "antiferromagnetic", "kind_of_order_is_decided_in_this_method": true, "net_moment_μB_per_formula_unit": 0.0, "site_moments_μB": {"Au": [0.42, -0.42], "F3": [0.19, -0.19]}, "with_spin_orbit": {"sizes_of_spin_moments_μB": {"Au": 0.41, "F": {"from": 0.02, "to": 0.19}}}, "without_it_on_the_same_k_points": {"sizes_of_spin_moments_μB": {"Au": 0.42, "F": {"from": 0.02, "to": 0.19}}}, "list_of_orders_from_another_structure_or_filling": [{"order": "the ground state's order (spins opposed in all of the Au–Au pairs at 4.72 Å, none at 4.89 Å and none at 4.96 Å)", "energy_meV_per_magnetic_atom": -1.2}, {"order": "spins opposed in none of the Au–Au pairs at 4.72 Å, none at 4.89 Å and all at 4.96 Å", "energy_meV_per_magnetic_atom": -1.1}, {"order": "spins opposed in none of the Au–Au pairs at 4.72 Å, all at 4.89 Å and half at 4.96 Å", "energy_meV_per_magnetic_atom": -0.5}, {"order": "spins opposed in all of the Au–Au pairs at 4.72 Å, all at 4.89 Å and half at 4.96 Å", "energy_meV_per_magnetic_atom": -0.3}, {"order": "parallel spins", "energy_meV_per_magnetic_atom": 0}]}, "structure": {"cell": {"a": 4.888, "b": 8.642, "c": 9.437, "beta": 90.93}, "sites": [["Mg", "4e", 0, 0.3241, 0.25], ["Au", "4a", 0, 0, 0], ["F", "8f", 0.1579, 0.1549, 0.3762], ["F", "8f", 0.177, 0.4863, 0.3783], ["F", "8f", 0.1836, 0.1723, 0.8692]], "relaxed_in": "r²SCAN", "starting_structure": "a calculated one from the Alexandria database"}, "ground_state": {"method": "r²SCAN", "program": "dft", "energy_above_hull_meV_per_atom": 72}, "notes_on_the_results": {"notes": ["By their coarse meshes of k-points, the list's energies can be several meV off.", "The runs in the list of orders had another structure, spin state or filling of the orbitals than the ground state, so their energies don't measure the coupling of its spins.", "The crystal's relaxation began in space group P-31c with 16 atoms in the primitive cell, and didn't keep that symmetry.", "Spins are opposed in all of the Au–Au pairs at 4.72 Å and in none at 4.89 Å. The spins form alternating (001) layers, 4.7 Å apart.", "This is the lowest state found from 19 collinear starts. The list's distances and energies, per Au, are from rougher runs with fewer k-points, on one structure close to the final one. With the two compared states relaxed and with the full k-points, this state lies 1.2 meV per Au below parallel spins. The list leaves out further states, from +0.4 up.", "The starting structure's symmetry leaves electrons in a partly filled degenerate level, so strains that split it were tried too, and led to this state.", "Parallel spins gain 207 meV per Au on leaving the crystal's symmetry, under which the electrons share a degenerate level's orbitals equally. That comes from filling some of those orbitals rather than others, together with the distortion, and mostly from the filling if the atoms hardly move. The comparison of the orders allows for it.", "Without a U, the gap in r²SCAN of a compound with moments on an open d shell can be several times too narrow."]}}